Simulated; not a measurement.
{"formula": "C3H5N7O7", "space_group": "Pc", "property": "band gap", "method": {"name": "HSE06, without phonons or spin–orbit coupling, but for the values that name the coupling", "program": "dft", "known_error": ""}, "notes": ["HSE06's band edges were sought on its k-mesh, at points where the ground state's bands lie at or near their edges, and where its own levels pointed to a narrower gap. So a place that symmetry doesn't fix is usually taken from those bands, and is only rough.", "Coordinates of k are in the reciprocal axes of the conventional cell."], "values": {"band_gap_eV": 3.63, "gap_type": "indirect, but nearly direct", "valence_top_at": "near k = (0.28, 0.5, −0.2)", "conduction_bottom_at": "zone-boundary point k = (0.5, 0.5, 0)", "least_direct_gap_eV": 3.64, "least_direct_gap_at": "zone-boundary point k = (0.5, 0.5, 0)", "band_gap_with_spin_orbit_eV": 3.63}, "structure": {"cell": {"a": 4.901, "b": 9.988, "c": 9.595, "beta": 116.02}, "sites": [["C", "2a", 0, 0.0049, 0], ["C", "2a", 0.118, 0.1319, 0.031], ["C", "2a", 0.2644, 0.212, 0.5745], ["H", "2a", 0.5634, 0.5025, 0.1853], ["H", "2a", 0.5871, 0.426, 0.3491], ["H", "2a", 0.6506, 0.2716, 0.1969], ["H", "2a", 0.7737, 0.0347, 0.4394], ["H", "2a", 0.8867, 0.4911, 0.8522], ["O", "2a", 0.0101, 0.2047, 0.7188], ["O", "2a", 0.1243, 0.3576, 0.0109], ["O", "2a", 0.1366, 0.4012, 0.6684], ["O", "2a", 0.4323, 0.3983, 0.4959], ["O", "2a", 0.4609, 0.2034, 0.4031], ["O", "2a", 0.6893, 0.2549, 0.9107], ["O", "2a", 0.8221, 0.3355, 0.2463], ["N", "2a", 0.1333, 0.2777, 0.6585], ["N", "2a", 0.2477, 0.0728, 0.5686], ["N", "2a", 0.3902, 0.274, 0.4894], ["N", "2a", 0.4227, 0.1265, 0.1138], ["N", "2a", 0.5061, 0.0034, 0.1399], ["N", "2a", 0.7032, 0.4502, 0.2841], ["N", "2a", 0.9663, 0.2562, 0.9817]], "relaxed_in": "r²SCAN+rVV10", "starting_structure": "a measured one from the Crystallography Open Database"}, "ground_state": {"method": "r²SCAN+rVV10", "program": "dft", "energy_above_hull_meV_per_atom": 700, "band_gap_eV": 2.66, "magnetic_order": "none"}, "notes_on_the_results": {"notes": ["Spin–orbit coupling doesn't change the gap in r²SCAN on this structure, and so is taken not to change HSE06's."]}, "run_times": {"this_property": ["HSE06 single point with band energies (44 atoms, 24 k-points, bands at 6 k-points): 1.8 min on 16 vCPUs (Intel Xeon).", "r²SCAN single point (44 atoms, 24 k-points): 21 s on 4 vCPUs (Intel Xeon).", "r²SCAN single point (44 atoms, 96 k-points): 14 s on 16 vCPUs (AMD EPYC).", "r²SCAN single point with band energies, 3 runs (44 atoms, 24 k-points): from 9 s (bands at 10 k-points) to 20 s (bands at 30 k-points) on 16 vCPUs (AMD EPYC), summing to 47 s.", "r²SCAN+SOC single point with band energies (44 atoms, 24 k-points, with a search for the band edges over many further k-points): 98 s on 16 vCPUs (AMD EPYC).", "Together these used 73 vCPU-minutes.", "Of these, the runs added for a study of the band edges with spin–orbit coupling (methods run: r²SCAN, r²SCAN+SOC) used 44 vCPU-minutes.", "A calculation may also rest on runs that weren't added for it."]}}